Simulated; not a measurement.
{"fragment": "MoO2Cl2", "formula": "MoO2Cl2", "covered_by": "Mo*, 24 in the cell, or 17.7 a nm²", "face": "Mo₃Si(110)", "about": "Part of a network of reactions for the thermal atomic layer deposition of Mo3Si on itself. The slab was cut from the crystal at rev-vdW-DF2's lattice (a = 4.891 Å), and is 6.7 Å thick, with its lowest 44% of atoms held and Si outermost. In rev-vdW-DF2 it had the lowest surface energy of 15 endings of 5 low-index faces that aren't polar, each in its smallest cell, at chemical potentials midway between those of the film's equilibria with its two neighbouring solids. In rev-vdW-DF2's tests of this slab with Cl, CO and an adatom, a finer k-mesh than the energies' moved an energy of adsorption by up to 0.008 eV (0.5%), a wider cell (where the site was the same) by 0.005 eV (0.3%), and more held layers by 0.05 eV (3.1%), where the percentages are of those energies' mean size.", "method": "Plane-wave PAW DFT in our DFT code. rev-vdW-DF2 made the structures and vibrations, from starts that learned potentials proposed, and r²SCAN+rVV10, optB88-vdW and RPBE are single points on those structures. optB88-vdW is close kin to rev-vdW-DF2, so their agreement shows little. RPBE has no dispersion, so it binds large fragments too weakly, to the slab and to each other. A star marks what is adsorbed. Energies are electronic, with no zero-point energy unless they say so. PET-MAD ran with D3 dispersion. The slab is Mo48Si24, with its lowest 32 atoms held, in a cell of 1.35 nm² by 25 Å, with a dipole correction. Its k-mesh is 2×2 shifted for structures and 3×3 shifted for energies, which are extrapolated from a Gaussian smearing of 0.2 eV. Each energy had a search for lower electronic states. rev-vdW-DF2's also tested for a magnet, and the other methods have spin only where it found one. In a bond or a structure the slab's atoms are marked (s) and the layer's (l), and z is from the slab's highest atom under the layer alone. Atoms count as bonded within 1.22 times the sum of their covalent radii plus 0.1 Å, and hollows of different stacking aren't told apart. Wavenumbers are with the slab held still, so by the reduced mass the stretch of a bond to one of its atoms is too low, by up to about half where that atom is much the lighter. The layer is held still too, so the stretch of a heavy atom's bond to one of its light atoms can be several times too low. The layer serves as the surface. Its atoms stay near their places in the lowest arrangement found in which all touch the slab, and none of the slab's moves by over about 1.8 Å. Each energy is taken against that layer alone. Whatever the equation names is added to the whole layer. Whether such a layer would form, or last at a process's temperature, isn't tested here.", "the_layer_alone_in_rev-vdW-DF2": {"copies_by_their_bonds": {"Mo to 3 Mo and 3 Si": 8, "Mo to 2 Mo and 2 Si": 8, "Mo to 1 Si": 8}, "contacts_of_bonding_length_between_copies": {"Mo–Mo": 80}}, "known_errors": ["Against 9 binding energies of H, O and small molecules on Ru, Rh and Ir, derived from measurements, the mean absolute error was 0.33 eV (29% of the mean size) in rev-vdW-DF2, 0.49 (43%) in r²SCAN+rVV10, 0.33 (29%) in optB88-vdW and 0.29 (25%) in RPBE. In rev-vdW-DF2, all of them were too strong. RPBE's error is mostly that of NH₃ and two alkanes, which it binds too weakly or not at all. In rev-vdW-DF2, 7 differences between them of over 0.2 eV (0.61 on average) were 25% off, and 100% had the right sign. So rev-vdW-DF2 missed our pass mark (0.2 eV and 25%, with differences under 50% off and 85% right in sign). Trends between faces are barely tested. No measured case had a halogen, a precursor or a large ligand, or was on Mo or a compound.", "In all 26 whole reactions that were checked against tabulated enthalpies (of metal halides, carbonyls and RuO₄), all four methods put the way from the gaseous precursor to the film too far uphill, by a mean 1.6 to 1.9 eV a molecule (47% to 57% of the mean size). Their spread doesn't show this error, and how it's shared among the steps is unknown.", "That check is of clean faces. Among spectators only two values were checked, water's binding among O on Ru and CO's barrier to burning among O on Rh (with 0.44 of a layer, against the measured 0.5), and the mean absolute error was 0.18 eV (20% of the mean size) in rev-vdW-DF2, 0.33 (37%) in r²SCAN+rVV10, 0.18 (21%) in optB88-vdW and 0.27 (30%) in RPBE. These are too few for a pass.", "A lower arrangement may exist. A fragment that is no step's reactant has seldom had such a start.", "Of 161 random states and tops on covered faces, a search twice as long from another seed found one lower by over 0.1 eV for 29 (18%), by 1.12 eV at most, and only a higher one for 25. It found one for 1 of the 2 that had none.", "In 14 random cases with no spin in the narrower cells, VASP's r²SCAN+rVV10 gave the saddles' heights over their two ends within 0.008 eV of this program's on average (1.0% of their mean size), and 0.04 eV at worst."], "search": "The learned potential PET-MAD relaxed 112 starts, and then 96 changes to the lowest. The starts brought the free molecule down onto the layer, and as that could bond its centre to the surface, 72 more were docked. Another learned potential relaxed the lowest again, with more starts. DFT relaxed 5 of the proposed structures.", "reaction": "MoO2Cl2(g) → MoO2Cl2*", "its_energy_eV": {"covered": {"rev-vdW-DF2": -7.37, "r²SCAN+rVV10": -8.11, "optB88-vdW": -7.31, "RPBE": -5.58, "range": "2.53 eV, 36% of their mean size (0.80 eV without RPBE)", "signs": "agree"}}, "in_rev-vdW-DF2": {"bonded": "Mo to 6 Mo; Cl to 1 Mo (×2); O to 3 Mo; O to 1 Mo", "bonds_to_the_slab_Å": {"Mo1–Mo(l)": [2.67, 2.74, 2.75, 2.85, 2.86, 2.94], "Cl2–Mo(l)": [2.39], "Cl3–Mo(l)": [2.39], "O4–Mo(l)": [2.1, 2.12, 2.14], "O5–Mo(l)": [1.85]}, "own_bonds_Å": {"Mo1–Cl2": 2.59, "Mo1–Cl3": 2.6, "Mo1–O4": 2.14, "Mo1–O5": 2.0}, "bader_charge_e": -2.19, "bader_charges_e": {"Mo1": 1.02, "Cl2": -0.56, "Cl3": -0.56, "O4": -1.12, "O5": -0.98}, "work_function_eV": {"the_layer_alone": 4.19, "with_it": 4.84}, "wavenumbers_cm-1": "76 84 101 130 160 166 200 237 278 281 319 376 406 475 634", "structure_Å": "Mo1 0.00 0.00 3.54; Cl2 -1.78 1.26 4.95; Cl3 1.78 -1.28 4.94; O4 1.25 1.72 3.31; O5 -1.09 -1.54 4.22; Mo(l) 2.03 0.68 1.65; Mo(l) -0.04 2.13 1.65; Mo(l) 1.84 -1.82 2.62; Mo(l) -0.51 -0.74 1.03; Mo(l) -2.34 1.11 2.63; Mo(l) -1.61 -2.28 2.61; Mo(l) 2.19 3.45 2.53"}, "notes": ["So that value says nothing of the layer's effect, and isn't given."], "doubts": ["Some of these results are doubtful; see the notes after them."], "notes_on_the_results": {"doubts": ["In rev-vdW-DF2 1 of 5 starts of MoO2Cl2* didn't stay as they were. The lowest of those became MoO2Cl* + Cl*, 1.36 eV below the given state, which may be short-lived.", "On PET-MAD 80 of 112 starts of MoO2Cl2* broke up, so it may split as it lands. Its state is only the lowest that stayed whole."]}, "run_times": ["a search for a fragment's layers with the learned potential PET-MAD (100 atoms): 3,486 s on 16 vCPUs (AMD EPYC).", "anneals by molecular dynamics, and relaxations with a learned potential, and not DFT (96 atoms): 92 s on one shared H100.", "relaxations with a learned potential, and not DFT, 2 runs (96 to 101 atoms): 1 to 47 s each on one shared H100.", "rev-vdW-DF2 relaxation of a slab in our DFT code, 10 runs (96 to 101 atoms): 214 to 567 s each on 16 vCPUs (AMD EPYC, Intel Xeon).", "rev-vdW-DF2 single point on a slab in our DFT code, with a search for lower electronic states, 4 runs (96 to 101 atoms): 31 to 1,182 s each on 16 vCPUs (AMD EPYC, Intel Xeon).", "a search for a fragment's poses with the learned potential PET-MAD (101 atoms): 1,690 s on 16 vCPUs (AMD EPYC).", "r²SCAN+rVV10 single point on a slab in our DFT code, with a search for lower electronic states, 2 runs (96 to 101 atoms): 244 to 372 s each on 16 vCPUs (AMD EPYC, Intel Xeon).", "optB88-vdW single point on a slab in our DFT code, with a search for lower electronic states, 2 runs (96 to 101 atoms): 100 to 159 s each on 16 vCPUs (Intel Xeon).", "RPBE single point on a slab in our DFT code, with a search for lower electronic states, 2 runs (96 to 101 atoms): 85 to 129 s each on 16 vCPUs (Intel Xeon).", "rev-vdW-DF2 force constants of an adsorbate by finite differences in our DFT code (101 atoms): 1,746 s on 16 vCPUs (Intel Xeon)."]}